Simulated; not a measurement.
{"formula": "ZnSiO3", "space_group": "Ibam", "property": "band gap under pressure", "method": {"name": "r²SCAN, from cells of slightly less and more volume with the shape and atoms relaxed, at 0 K", "program": "dft", "known_error": "In our tests of r²SCAN on nine mostly stiff crystals without moments, the gap's dE/d ln V was on average 1.0 eV from the measured one and its dE/dP 7 meV per GPa, though a soft crystal's error per GPa can be many times that."}, "notes": ["The remaining notes are on the crystal's structure and ground state.", "The gap in r²SCAN is typically 20 to 30% too narrow, by our tests."], "caution": "Some of these results are doubtful; see the notes after them.", "values": {"gap_slope_with_pressure_meV_per_GPa": null, "gap_slope_with_log_volume_eV": null, "least_direct_gap_slope_with_log_volume_eV": null, "hydrostatic_bulk_modulus_GPa": 32.3}, "measured": ["Measured on ZnSiO3 (ilmenite): bulk modulus 216 GPa (K' assumed 4, static compression XRD)."], "structure": {"cell": {"a": 9.385, "b": 9.625, "c": 5.469}, "sites": [["Zn", "8g", 0, 0.1886, 0.25], ["Si", "8j", 0.2084, 0.4179, 0], ["O", "8f", 0.3347, 0, 0.25], ["O", "8j", 0.12, 0.8963, 0], ["O", "8j", 0.1189, 0.274, 0]], "relaxed_in": "r²SCAN", "starting_structure": "a calculated one from the Alexandria database"}, "ground_state": {"method": "r²SCAN", "program": "dft", "energy_above_hull_meV_per_atom": 39, "band_gap_eV": 4.34, "magnetic_order": "none"}, "notes_on_the_results": {"notes": ["With 2% less and more volume (steps of 0.02 in ln V), and the shape and atoms relaxed, the pressure changes by +0.78 and −0.51 GPa, which is a bulk modulus of 32.3 GPa. Each 1% of volume changes a by 0.05%, b by 0.94% and c by 0.01%.", "The r²SCAN gap changes by 0 meV when squeezed and by −11 meV when stretched. Those make no single slope. The squeezed side alone gives a dE/d ln V of −0.01 eV and the stretched side −0.57, and neither counts as a result.", "The least direct gap changes by +42 meV when squeezed and by −34 meV when stretched. Those make no single slope. The squeezed side alone gives a dE/d ln V of −2.09 eV and the stretched side −1.68, and neither counts as a result.", "In this method a strain lowers the structure's energy, so it is mechanically unstable, and these results are for it with its symmetry kept.", "The remaining notes are on the crystal's structure and ground state.", "The crystal's relaxation moved far from the starting structure.", "Another structure of this formula, a measured one (COD 2106565) in space group C2/c, lies 11 meV per atom below the crystal."]}, "run_times": {"this_property": ["r²SCAN relaxation in a fixed cell, 6 runs (20 atoms, 160 k-points): from 10 s (1 step) to 17 s (6 steps) on 16 vCPUs (AMD EPYC), summing to 87 s.", "r²SCAN single point with band energies, 3 runs (20 atoms, 45 k-points, bands at 50 k-points): 8 s each on 16 vCPUs (AMD EPYC), summing to 24 s.", "Together these used 30 vCPU-minutes."]}}